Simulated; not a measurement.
{"fragment": "RuCl2(CO)3", "formula": "RuC3O3Cl2", "covered_by": "H*, 10 in the cell, or 9.8 a nm²", "face": "Ru(0001)", "about": "Part of a network of reactions for the thermal atomic layer deposition of Ru on itself. The slab was cut from the crystal at rev-vdW-DF2's lattice (a = 2.711, c = 4.276 Å), and is 6.4 Å thick, with its lowest 50% of atoms held. In rev-vdW-DF2's tests of this slab with Cl, CO and an adatom, a finer k-mesh than the energies' moved an energy of adsorption by up to 0.01 eV (0.5%), a wider cell (where the site was the same) by 0.01 eV (0.6%), and more held layers by 0.07 eV (3.3%), where the percentages are of those energies' mean size.", "method": "Plane-wave PAW DFT in our DFT code. rev-vdW-DF2 made the structures and vibrations, from starts that learned potentials proposed, and r²SCAN+rVV10, optB88-vdW and RPBE are single points on those structures. optB88-vdW is close kin to rev-vdW-DF2, so their agreement shows little. RPBE has no dispersion, so it binds large fragments too weakly, to the slab and to each other. A star marks what is adsorbed. Energies are electronic, with no zero-point energy unless they say so. PET-MAD ran with D3 dispersion. The slab is Ru64, with its lowest 32 atoms held, in a cell of 1.02 nm² by 25 Å, with a dipole correction. Its k-mesh is 2×2 shifted for structures and 3×3 shifted for energies, which are extrapolated from a Gaussian smearing of 0.2 eV. Each energy had a search for lower electronic states. rev-vdW-DF2's also tested for a magnet, and the other methods have spin only where it found one. In a bond or a structure the slab's atoms are marked (s) and the layer's (l), and z is from the slab's highest atom under the layer alone. Atoms count as bonded within 1.22 times the sum of their covalent radii plus 0.1 Å, and hollows of different stacking aren't told apart. Wavenumbers are with the slab held still, so by the reduced mass the stretch of a bond to one of its atoms is too low, by up to about half where that atom is much the lighter. The layer is held still too, so the stretch of a heavy atom's bond to one of its light atoms can be several times too low. The layer's copies are spectators, and whatever the equation names is added to them. Every structure has that same count, which stay whole on the slab but are arranged anew, and its energy is taken against the layer alone, as its own search arranged it, which needn't be the lowest way. What is added can squeeze the spectators into the rest of a small cell, which can cost more than on a wide face at this coverage. Only a metal atom that is added, bare or in a complex, may bond to spectators, and not if one of its ligands is their like. Any other bond to one counts as another species, and so as another step. Whether such a layer would form, or last at a process's temperature, isn't tested here.", "the_layer_alone_in_rev-vdW-DF2": {"copies_by_their_bonds": {"H to 3 Ru": 10}}, "known_errors": ["Against 9 binding energies of H, O and small molecules on Ru, Rh and Ir, derived from measurements, the mean absolute error was 0.33 eV (29% of the mean size) in rev-vdW-DF2, 0.49 (43%) in r²SCAN+rVV10, 0.33 (29%) in optB88-vdW and 0.29 (25%) in RPBE. In rev-vdW-DF2, all of them were too strong. RPBE's error is mostly that of NH₃ and two alkanes, which it binds too weakly or not at all. In rev-vdW-DF2, 7 differences between them of over 0.2 eV (0.61 on average) were 25% off, and 100% had the right sign. So rev-vdW-DF2 missed our pass mark (0.2 eV and 25%, with differences under 50% off and 85% right in sign). Trends between faces are barely tested. No measured case had a halogen, a precursor or a large ligand, or was on Mo or a compound.", "In all 26 whole reactions that were checked against tabulated enthalpies (of metal halides, carbonyls and RuO₄), all four methods put the way from the gaseous precursor to the film too far uphill, by a mean 1.6 to 1.9 eV a molecule (47% to 57% of the mean size). Their spread doesn't show this error, and how it's shared among the steps is unknown.", "That check is of clean faces. Among spectators only two values were checked, water's binding among O on Ru and CO's barrier to burning among O on Rh (with 0.44 of a layer, against the measured 0.5), and the mean absolute error was 0.18 eV (20% of the mean size) in rev-vdW-DF2, 0.33 (37%) in r²SCAN+rVV10, 0.18 (21%) in optB88-vdW and 0.27 (30%) in RPBE. These are too few for a pass.", "A lower arrangement may exist. A fragment that is no step's reactant has seldom had such a start.", "Of 161 random states and tops on covered faces, a search twice as long from another seed found one lower by over 0.1 eV for 29 (18%), by 1.12 eV at most, and only a higher one for 25. It found one for 1 of the 2 that had none.", "In 14 random cases with no spin in the narrower cells, VASP's r²SCAN+rVV10 gave the saddles' heights over their two ends within 0.008 eV of this program's on average (1.0% of their mean size), and 0.04 eV at worst."], "search": "The learned potential PET-MAD relaxed 56 starts, and then 32 changes to the lowest. The starts brought the free molecule down onto the layer or into a hole in it, or took its poses from the clean face, so a lower form may lie behind a barrier. Some were set aside, as it broke up (2 starts). Another learned potential relaxed the lowest again. DFT relaxed 5 of the proposed structures.", "reaction": "RuCl2(CO)3(g) → RuCl2(CO)3*", "its_energy_eV": {"covered": {"rev-vdW-DF2": -3.62, "r²SCAN+rVV10": -4.11, "optB88-vdW": -3.57, "RPBE": -1.48, "range": "2.63 eV, 82% of their mean size (0.54 eV without RPBE)", "signs": "agree"}, "clean": {"rev-vdW-DF2": -4.84, "r²SCAN+rVV10": -5.38, "optB88-vdW": -4.75, "RPBE": -2.7}}, "rise_from_the_clean_face_eV": {"rev-vdW-DF2": 1.22, "r²SCAN+rVV10": 1.27, "optB88-vdW": 1.18, "RPBE": 1.22, "range": "0.09 eV, 7% of their mean size (0.09 eV without RPBE)", "signs": "agree"}, "entrance": "PET-MAD pressed the molecule through the layer onto the slab and lifted it off in several ways, and DFT relaxed only the highest point of the lowest one or two, with the height of its centre held and springs that keep its bonds from stretching far, which can raise it. A point whose layer then moved by over 0.8 Å is passed over, so the easiest way in may be lower. It lay 2.5 Å from the slab, and at -0.79 eV against the free molecule in rev-vdW-DF2. So no clear barrier over the gas was seen, but the potential may hide one further in. In rev-vdW-DF2 it takes 0.6 eV/Å to hold it there, so it's on a steep slope, and the top lies elsewhere.", "in_rev-vdW-DF2": {"bonded": "Ru to 2 Ru; C to 1 Ru; Cl to 2 Ru (×2)", "bonded_on_the_clean_face": "Ru to 3 Ru; C to 1 Ru (×2); Cl to 2 Ru (×2)", "bonds_to_the_slab_Å": {"Ru1–Ru(s)": [2.71, 2.88], "C2–Ru(s)": [2.07], "Cl8–Ru(s)": [2.49, 2.51], "Cl9–Ru(s)": [2.49, 2.49]}, "own_bonds_Å": {"Ru1–C2": 2.04, "C2–O3": 1.18, "Ru1–C4": 1.86, "C4–O5": 1.16, "Ru1–C6": 1.91, "C6–O7": 1.15, "Ru1–Cl8": 2.6, "Ru1–Cl9": 2.81}, "bader_charge_e": -0.81, "bader_charges_e": {"Ru1": 0.68, "C2": 0.76, "O3": -1.1, "C4": 0.92, "O5": -1.09, "C6": 0.97, "O7": -1.08, "Cl8": -0.44, "Cl9": -0.44}, "work_function_eV": {"the_layer_alone": 5.28, "with_it": 5.48}, "wavenumbers_cm-1": "39 51 53 68 74 92 99 108 129 133 138 176 210 219 221 371 384 399 429 444 477 514 531 553 1767 1961 2026", "to_the_nearest_spectators_Å": ["Ru1–H(l) 2.71", "C4–H(l) 2.77", "Cl8–H(l) 3.06"], "structure_Å": "Ru1 0.00 0.00 2.39; C2 -1.92 -0.67 2.17; O3 -2.75 -1.06 2.91; C4 -0.54 1.69 2.97; O5 -0.88 2.66 3.50; C6 0.20 -0.45 4.23; O7 0.29 -0.73 5.34; Cl8 0.91 -2.41 2.08; Cl9 2.69 0.74 2.07; Ru(s) -1.76 -0.31 0.13; Ru(s) 0.94 -0.26 -0.14; Ru(s) -0.38 -2.62 -0.04; Ru(s) 2.25 -2.61 -0.03; Ru(s) 2.30 2.04 -0.03; Ru(s) 3.62 -0.24 -0.02; H(l) -1.85 1.34 0.94; H(l) -0.39 3.64 1.02; H(l) -1.78 -3.42 0.98"}, "doubts": ["Some of these results are doubtful; see the notes after them."], "notes_on_the_results": {"doubts": ["In rev-vdW-DF2 1 of 5 starts of RuCl2(CO)3* on the clean face didn't stay as they were. The lowest of those became RuCl(CO)3* + Cl*, 0.22 eV below the given state, which may be short-lived.", "On PET-MAD 61 of 112 starts of RuCl2(CO)3* on the clean face broke up, so it may split as it lands. Its state is only the lowest that stayed whole."]}, "run_times": ["a search for a fragment's layers with the learned potential PET-MAD (88 atoms): 776 s on 16 vCPUs (AMD EPYC).", "anneals by molecular dynamics, and relaxations with a learned potential, and not DFT (74 atoms): 102 s on one shared H100.", "relaxations with a learned potential, and not DFT, 2 runs (74 to 83 atoms): 1 s each on one shared H100.", "rev-vdW-DF2 relaxation of a slab in our DFT code, 9 runs (74 to 83 atoms): 25 to 359 s each on 16 vCPUs (AMD EPYC).", "rev-vdW-DF2 single point on a slab in our DFT code, with a search for lower electronic states, 8 runs (74 to 83 atoms): 26 to 846 s each on 16 vCPUs (AMD EPYC).", "a search for a fragment's poses with the learned potential PET-MAD (73 atoms): 841 s on 16 vCPUs (AMD EPYC).", "a search for a fragment's poses among spectators with the learned potential PET-MAD, 2 runs (83 atoms): 765 to 1,360 s each on 16 vCPUs (AMD EPYC, Intel Xeon).", "r²SCAN+rVV10 single point on a slab in our DFT code, with a search for lower electronic states, 4 runs (74 to 83 atoms): 211 to 1,003 s each on 16 vCPUs (AMD EPYC).", "optB88-vdW single point on a slab in our DFT code, with a search for lower electronic states, 4 runs (74 to 83 atoms): 56 to 471 s each on 16 vCPUs (AMD EPYC).", "RPBE single point on a slab in our DFT code, with a search for lower electronic states, 4 runs (74 to 83 atoms): 45 to 326 s each on 16 vCPUs (AMD EPYC).", "rev-vdW-DF2 force constants of an adsorbate by finite differences in our DFT code, 2 runs (83 atoms): 501 to 703 s each on 16 vCPUs (AMD EPYC).", "rev-vdW-DF2 relaxation with a molecule's height held in our DFT code, with the learned potential PET-MAD choosing the steps, 2 runs (83 atoms): 283 to 501 s each on 16 vCPUs (AMD EPYC)."]}